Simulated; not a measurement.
{"fragment": "AlH3(N(CH3)3)", "formula": "AlC3H12N", "face": "RuAl(100)", "about": "Part of a network of reactions for the thermal atomic layer deposition of RuAl on itself. The slab was cut from the crystal at rev-vdW-DF2's lattice (a = 2.993 Å), and is 8.8 Å thick, with its lowest 57% of atoms held and Al outermost. In rev-vdW-DF2 it had the lowest surface energy of 8 endings of 5 low-index faces that aren't polar, each in its smallest cell, at chemical potentials midway between those of the film's equilibria with its two neighbouring solids. In rev-vdW-DF2's tests of this slab with Cl, CO and an adatom, a finer k-mesh than the energies' moved an energy of adsorption by up to 0.02 eV (0.9%), a wider cell (where the site was the same) by 0.02 eV (0.9%), and more held layers by 0.02 eV (1.2%), where the percentages are of those energies' mean size.", "method": "Plane-wave PAW DFT. rev-vdW-DF2 made the structures and vibrations, from starts that learned potentials proposed, and r²SCAN+rVV10, optB88-vdW and RPBE are single points on those structures. optB88-vdW is close kin to rev-vdW-DF2, so their agreement shows little, and RPBE has no dispersion, so it binds large fragments too weakly. A star marks what is adsorbed. Each fragment is alone in its cell on a clean face, where a film that grows is crowded and rough. Energies are electronic, with no zero-point energy unless they say so. The slab is Al48Ru36, with its lowest 48 atoms held, in a cell of 1.07 nm² by 27.5 Å, with a dipole correction. Its k-mesh is 2×2 shifted for structures and 3×3 for energies, which are extrapolated from a Gaussian smearing of 0.2 eV. Each energy had a search for lower electronic states. rev-vdW-DF2's also tested for a magnet, and the other methods have spin only where it found one. Free molecules and solids were relaxed in rev-vdW-DF2 too, in cells and meshes of their own, and each method has one cutoff for them and the slab. Atoms count as bonded within 1.22 times the sum of their covalent radii plus 0.1 Å, and hollows of different stacking aren't told apart. Wavenumbers are with the slab held still, so by the reduced mass the stretch of a bond to one of its atoms is too low, by up to about half where that atom is much the lighter.", "search": "The learned potential PET-MAD relaxed 112 starts, which were made by bringing the free molecule down onto the face, and as that could put its centre on the slab, 72 more that were docked. It then tried 96 changes to the lowest. Another learned potential relaxed 144 more starts. DFT relaxed 5 of the proposed structures.", "known_errors": ["Against 9 binding energies of H, O and small molecules on Ru, Rh and Ir, derived from measurements, the mean absolute error was 0.33 eV (29% of the mean size) in rev-vdW-DF2, 0.49 (43%) in r²SCAN+rVV10, 0.33 (29%) in optB88-vdW and 0.29 (25%) in RPBE. In rev-vdW-DF2, all of them were too strong. RPBE's error is mostly that of NH₃ and two alkanes, which it binds too weakly or not at all. In rev-vdW-DF2, 7 differences between them of over 0.2 eV (0.61 on average) were 25% off, and 100% had the right sign. So rev-vdW-DF2 missed our pass mark (0.2 eV and 25%, with differences under 50% off and 85% right in sign). Trends between faces are barely tested. No measured case had a halogen, a precursor or a large ligand, or was on Mo or a compound.", "In all 26 whole reactions that were checked against tabulated enthalpies (of metal halides, carbonyls and RuO₄), all four methods put the way from the gaseous precursor to the film too far uphill, by a mean 1.6 to 1.9 eV a molecule (47% to 57% of the mean size). Their spread doesn't show this error, and how it's shared among the steps is unknown.", "A random 75 early fragments were searched again, about three times as hard and from another seed. In rev-vdW-DF2 that found a state over 0.1 eV lower (3% of a mean formation energy) in 6 of them, by at most 0.8 eV. The larger ones among them had had about 50 to 65 starts on PET-MAD, where later ones have 112."], "adsorption_energy_eV": {"reaction": "AlH3(N(CH3)3)(g) → AlH3(N(CH3)3)*", "rev-vdW-DF2": -2.11, "r²SCAN+rVV10": -2.33, "optB88-vdW": -2.07, "RPBE": -1.28, "range": "1.05 eV, 54% of their mean size (0.26 eV without RPBE)", "signs": "agree"}, "formation_energy_eV": {"reaction": "Al(solid) + 3 CH4(g) + NH3(g) → AlH3(N(CH3)3)* + 1.5 H2(g)", "rev-vdW-DF2": 0.5, "r²SCAN+rVV10": 0.6, "optB88-vdW": 0.31, "RPBE": 2.09, "range": "1.78 eV, 203% of their mean size (0.29 eV without RPBE)", "signs": "agree"}, "desorption": {"about": "Whole, by detailed balance with an ideal gas, assuming that every collision sticks with no barrier, on 15 sites a nm². It may react sooner. The adsorbate's atoms vibrate harmonically on a rigid slab, with imaginary modes and those under 50 cm⁻¹ raised to that, which understates the entropy of what is loosely bound.", "°C": [200, 300, 400], "rev-vdW-DF2_zero_point_change_on_adsorbing_eV": 0.08, "free_energy_of_adsorption_at_10_Pa_eV": {"rev-vdW-DF2": [-0.69, -0.4, -0.12], "r²SCAN+rVV10": [-0.91, -0.62, -0.34], "optB88-vdW": [-0.65, -0.37, -0.08], "RPBE": [0.14, 0.43, 0.71]}, "log10_rate_constant_per_s": {"rev-vdW-DF2": [-3.4, 0.4, 3.0], "r²SCAN+rVV10": [-5.8, -1.6, 1.3], "optB88-vdW": [-3.0, 0.7, 3.2], "RPBE": [5.5, 7.7, 9.2], "range": [11.3, 9.3, 7.9], "range_without_RPBE": [2.8, 2.3, 1.9]}}, "in_rev-vdW-DF2": {"bonded": "Al to 4 Al and 1 Ru; H to 1 Al (×3)", "bonds_to_the_slab_Å": {"Al1–Al(s)": [2.6, 2.66, 2.66, 2.84], "Al1–Ru(s)": [2.62], "H15–Al(s)": [1.76], "H16–Al(s)": [1.76], "H17–Al(s)": [1.84]}, "own_bonds_Å": {"Al1–N6": 2.13, "C2–N6": 1.49, "N6–C7": 1.48, "N6–C11": 1.49, "Al1–H15": 1.81, "Al1–H16": 1.81, "Al1–H17": 1.73}, "bader_charge_e": -0.58, "bader_charges_e": {"Al1": 2.0, "C2": 0.28, "N6": -1.11, "C7": 0.29, "C11": 0.28}, "work_function_eV": {"clean": 3.36, "with_it": 2.33}, "d_band_centre_of_the_bonded_atoms_when_clean_eV": -1.24, "largest_move_of_a_slab_atom_Å": 0.24, "wavenumbers_cm-1": "46 59 71 133 162 208 235 263 297 300 311 342 416 419 485 616 709 783 798 976 982 1000 1033 1073 1080 1099 1144 1208 1224 1225 1324 1338 1378 1387 1390 1419 1427 1428 1431 1443 1452 1458 2916 2917 2922 2988 2991 3007 3039 3046 3048", "structure_Å": "Al1 0.00 0.00 1.59; C2 -2.09 0.81 3.62; H3 -1.67 1.82 3.51; H4 -2.84 0.66 2.83; H5 -2.56 0.69 4.61; N6 -1.01 -0.20 3.45; C7 0.03 0.02 4.49; H8 -0.42 -0.06 5.50; H9 0.82 -0.73 4.37; H10 0.46 1.02 4.36; C11 -1.60 -1.55 3.63; H12 -2.08 -1.62 4.62; H13 -0.81 -2.31 3.54; H14 -2.35 -1.73 2.84; H15 -0.33 1.77 1.83; H16 0.38 -1.76 1.83; H17 1.67 0.33 1.89; Ru(s) -0.11 -0.02 -1.02; Al(s) 0.34 -2.20 0.13; Al(s) -0.53 2.16 0.13; Al(s) 2.10 0.42 0.10; Al(s) -2.29 -0.46 -0.03"}, "run_times": ["a search for a fragment's poses with the learned potential PET-MAD (101 atoms): 1,274 s on 16 vCPUs (AMD EPYC).", "relaxations with a learned potential, and not DFT (101 atoms): 37 s on one shared H100.", "rev-vdW-DF2 relaxation of a slab, 6 runs (84 to 101 atoms): 28 to 312 s each on 16 vCPUs (AMD EPYC).", "rev-vdW-DF2 single point on a slab, with a search for lower electronic states, 3 runs (84 to 101 atoms): 16 to 368 s each on 16 vCPUs (AMD EPYC).", "r²SCAN+rVV10 single point on a slab, with a search for lower electronic states, 2 runs (84 to 101 atoms): 105 to 209 s each on 16 vCPUs (AMD EPYC).", "optB88-vdW single point on a slab, with a search for lower electronic states, 2 runs (84 to 101 atoms): 30 to 65 s each on 16 vCPUs (AMD EPYC).", "RPBE single point on a slab, with a search for lower electronic states, 2 runs (84 to 101 atoms): 25 to 42 s each on 16 vCPUs (AMD EPYC, Intel Xeon).", "rev-vdW-DF2 force constants of an adsorbate by finite differences in the DFT code, 3 runs (101 atoms): 492 to 843 s each on 16 vCPUs (AMD EPYC)."]}